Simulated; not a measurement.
{"formula": "Ba2Au4Ga3Ge", "space_group": "P-4m2", "property": "Bader charges", "method": {"name": "r²SCAN, with Bader's analysis of the density", "program": "our DFT code", "known_error": "In our tests on over 100 crystals, our DFT code's and VASP's mean charges of an element differed by 0.01 e in the median, and by about 0.3 e at most, in perchlorates, where our DFT code's match a calculation with all the electrons."}, "notes": ["Sites are numbered by element in the order of the structure's list, and are given only where an element's atoms differ by 0.05 e or more.", "A Bader charge is not an oxidation state: in a salt it's usually smaller, and in an alloy it also counts how the atoms share the space.", "Our own script averages the atoms' charges, and gives any maximum of the density on a bond between two like atoms of a non-metal or metalloid to those atoms.", "Electrons between the atoms, as in an electride, count as an atom's unless the density has a maximum there.", "The values leave out spin–orbit coupling."], "values": {"mean_charges_e": {"Ba": 1.32, "Au": -0.93, "Ga": 0.35, "Ge": 0.03}, "charges_of_unlike_sites_e": {"Au1": -0.83, "Au2": -0.84, "Au3": -1.03, "Ga1": 0.3, "Ga2": 0.38}, "mean_basin_volumes_Å3": {"Ba": 25.3, "Au": 26.6, "Ga": 17.2, "Ge": 19.9}}, "structure": {"cell": {"a": 4.712, "c": 10.29}, "sites": [["Ba", "2g", 0, 0.5, 0.2535], ["Au", "1a", 0, 0, 0], ["Au", "1b", 0.5, 0.5, 0], ["Au", "2g", 0, 0.5, 0.6253], ["Ga", "1c", 0.5, 0.5, 0.5], ["Ga", "2g", 0, 0.5, 0.8831], ["Ge", "1d", 0, 0, 0.5]], "relaxed_in": "r²SCAN", "starting_structure": "a calculated one from the Alexandria database"}, "ground_state": {"method": "r²SCAN", "program": "our DFT code", "energy_above_hull_meV_per_atom": 14, "magnetic_order": "none"}, "run_times": {"this_property": ["Our DFT code, r²SCAN single point with Bader charges (10 atoms, 384 k-points): 42 s on 4 vCPUs (AMD EPYC)."]}}